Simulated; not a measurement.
{"formula": "SrScPt2Zn", "space_group": "I-4m2", "property": "electric field gradients and quadrupole couplings", "method": {"name": "r²SCAN", "program": "dft", "known_error": "These runs use's own PAW data, which differ from the ground state's."}, "notes": ["The gradients are for atoms at rest. Vzz is the tensor's principal value of largest size. A coupling is the size of eQVzz/h, for the isotope's tabulated quadrupole moment Q (Stone, IAEA, INDC(NDS)-0833, 2021).", "Spin–orbit coupling is left out, which can move the gradients at and beside Pt. In our tests it moved some heavy elements' by next to nothing, and Bi's in Bi₂Se₃ by over half.", "We haven't compared a gradient at Pt with measurement, so the known error doesn't cover it."], "caution": "Some of these results are doubtful; see the notes after them.", "structure": {"cell": {"a": 4.211, "c": 11.95}, "sites": [["Sr", "2a", 0, 0, 0], ["Sc", "2c", 0, 0.5, 0.25], ["Pt", "4e", 0, 0, 0.387], ["Zn", "2d", 0, 0.5, 0.75]], "relaxed_in": "r²SCAN", "starting_structure": "a calculated one from the Alexandria database"}, "values": {"sites": {"Sr": {"Vzz_1e21_V_per_m2": 6.11, "asymmetry": 0.0, "isotope": "87Sr", "quadrupole_coupling_size_MHz": 45.0, "highest_NQR_line_MHz": 7.51}, "Sc": {"Vzz_1e21_V_per_m2": 1.54, "asymmetry": 0.0, "isotope": "45Sc", "quadrupole_coupling_size_MHz": 8.19, "highest_NQR_line_MHz": 1.75}, "Pt": {"Vzz_1e21_V_per_m2": -24.4, "asymmetry": 0.93, "Vzz_axis": "along c (towards a neighbouring Pt)"}, "Zn": {"Vzz_1e21_V_per_m2": 0.97, "asymmetry": 0.0, "isotope": "67Zn", "quadrupole_coupling_size_MHz": 2.88, "highest_NQR_line_MHz": 0.863}}}, "ground_state": {"method": "r²SCAN", "program": "dft", "energy_above_hull_meV_per_atom": 33, "magnetic_order": "none"}, "notes_on_the_results": {"notes": ["By Löwdin's projections in the DFT code, Pt's d orbitals hold 9.16 electrons, and dxy + dx²−y² − (dxz + dyz)/2 − dz² is +0.08, with z along the axis of Vzz. These counts move charge from anions to cations, so they compare only between sites with like neighbours, and to about 0.03 electron. A positive imbalance makes Vzz more positive, but uneven p orbitals, which aren't counted, often outweigh it.", "The gradient at Pt is what is left of large parts that cancel.", "At Sr, Sc and Zn, a coarser mesh of k-points may change the gradient by up to a quarter, or by 0.04 × 10²¹ V/m² where it is small.", "Where the asymmetry is near 1, Vzz's sign and axis say little."]}, "run_times": {"this_property": ["r²SCAN single point with electric field gradients (5 atoms, 4,000 k-points): 52 s on 4 vCPUs (Intel Xeon).", "r²SCAN single point with electric field gradients on a coarser k-mesh as a check (5 atoms, 1,944 k-points): 46 s on 4 vCPUs (Intel Xeon).", "r²SCAN single point (5 atoms, 864 k-points): 20 s on 4 vCPUs (AMD EPYC).", "Together these used 7.9 vCPU-minutes."]}}